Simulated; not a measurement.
{"formula": "HfRhPtAl", "space_group": "I-4m2", "property": "relaxed structure and formation energy", "method": {"name": "r²SCAN", "program": "dft", "known_error": "On alloys and other crystals with few anions or none in our tests, it missed measured formation enthalpies by 0.05 eV per atom and volumes by 1.5% on average. Its competing phases and elements may have used any of our builds. Put on one zero, their energies agreed within 0.13 meV per atom in nine of ten, but about one magnetic run in fifty ended in another state."}, "notes": ["A learned potential took the relaxation's first steps, and DFT finished it. No distortion of lower symmetry was looked for, except any that an order of spins or orbitals brings, so the crystal may be unstable against one.", "The values with spin–orbit coupling rest on a further run, with no atom moved. All the others leave it out.", "The hull is built from a list of measured and predicted phases of these elements, in the same method. Most of those were relaxed by a learned potential and then loosely by DFT, which in a few left the potential's cell as it was.", "In our tests the cohesive energies of 22 transition metals missed by 0.4 eV per atom on average, and a compound carries its elements' errors in proportion.", "The states at the Fermi level are averaged over about 0.1 eV.", "The formation energy is relative to hcp Hf, fcc Rh, fcc Pt and fcc Al.", "Our list of phases has no other structure of this formula, so none was compared."], "structure": {"cell": {"a": 4.124, "c": 7.405}, "sites": [["Hf", "2a", 0, 0, 0], ["Rh", "2c", 0, 0.5, 0.25], ["Pt", "2d", 0, 0.5, 0.75], ["Al", "2b", 0, 0, 0.5]], "relaxed_in": "r²SCAN", "before_relaxation": {"source": "a calculated one from the Alexandria database", "space_group": "I-4m2", "cell": {"a": 4.151, "c": 7.437}, "sites": [["Hf", "2a", 0, 0, 0], ["Rh", "2c", 0, 0.5, 0.25], ["Pt", "2d", 0, 0.5, 0.75], ["Al", "2b", 0, 0, 0.5]]}}, "values": {"formation_energy_eV_per_atom": -1.083, "energy_above_hull_meV_per_atom": 111, "cohesive_energy_eV_per_atom": 6.35, "band_gap_eV": 0.0, "states_at_fermi_level_per_eV_per_atom": 0.16, "unenhanced_sommerfeld_coefficient_mJ_per_K2_per_mol_of_atoms": 0.38, "density_g_per_cm3": 13.28, "volume_Å3_per_atom": 15.74, "magnetic_order": "none", "formation_energy_with_spin_orbit_eV_per_atom": -1.081, "band_gap_with_spin_orbit_eV": 0.0, "states_at_fermi_level_with_spin_orbit_per_eV_per_atom": 0.15, "dimensions_of_bonding": 3, "is_polar": false, "nearest_neighbours_Å": {"Hf–Pt": 2.77, "Hf–Rh": 2.77, "Rh–Al": 2.77}, "neighbours": {"Hf": "4 Rh at 2.77 Å, 4 Pt at 2.77 Å and 4 Al at 2.92 Å [cuboctahedron]", "Rh": "4 Hf at 2.77 Å, 4 Al at 2.77 Å and 4 Pt at 2.92 Å [cuboctahedron]", "Pt": "4 Hf at 2.77 Å, 4 Al at 2.77 Å and 4 Rh at 2.92 Å [cuboctahedron]", "Al": "4 Rh at 2.77 Å, 4 Pt at 2.77 Å and 4 Hf at 2.92 Å [cuboctahedron]"}, "lowest_mixture_of_other_formulas": [{"formula": "RhAl", "space_group": "Pm-3m", "share_of_atoms": 0.5, "formation_energy_eV_per_atom": -1.167, "structure_is_from": "the Materials Project"}, {"formula": "HfPt", "space_group": "Cmcm", "share_of_atoms": 0.5, "formation_energy_eV_per_atom": -1.221, "structure_is_from": "the Materials Project"}], "energy_above_that_mixture_meV_per_atom": 111}, "notes_on_the_results": {"notes": ["No lower state came from starting with parallel spins.", "It has no gap, as the valence and conduction bands overlap, by at least 0.69 eV.", "With spin–orbit coupling it has no gap, as the valence and conduction bands overlap by at least 0.59 eV. Without it there is none, as they overlap by at least 0.69 eV. The two overlaps come from different k-points, so a change in them needn't all be the coupling's."]}, "run_times": {"relaxation_and_ground_state": ["The learned potential PET-MAD, first guess at the structure, which DFT may not use (4 atoms): 9 s on 4 vCPUs (AMD EPYC).", "r²SCAN single point, 4 runs (4 atoms): from 5 s (600 k-points, light settings) to 16 s (128 k-points, spin-polarised) on 4 vCPUs, summing to 42 s.", "r²SCAN relaxation (4 atoms, 600 k-points, 6 steps): 13 s on 4 vCPUs (AMD EPYC).", "r²SCAN relaxation (4 atoms, 3,456 k-points, 4 steps): 9 s on 16 vCPUs (AMD EPYC).", "r²SCAN single point with band energies, 3 runs (4 atoms, 800 k-points): from 7 s (bands at 22 k-points) to 16 s (bands at 301 k-points) on 4 vCPUs, summing to 32 s.", "r²SCAN single point with band energies (4 atoms, 800 k-points, bands at 971 k-points): 12 s on 16 vCPUs (AMD EPYC).", "r²SCAN single point with density of states (4 atoms, 14×14×14 k-mesh): 29 s on 4 vCPUs (Intel Xeon).", "r²SCAN+SOC single point with density of states (4 atoms, 14×14×14 k-mesh): 16 s on 16 vCPUs (AMD EPYC).", "r²SCAN+SOC single point with band energies (4 atoms, 14×14×14 k-mesh, bands at 11 k-points): 16 s on 16 vCPUs (AMD EPYC).", "Together these used 22 vCPU-minutes."]}}